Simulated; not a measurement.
{"material": "amorphous Si₈₁B₁₉ oxynitride with 31% N", "family": "silicate glasses and oxynitrides", "design": {"base": "Si", "second": "B", "second_percent": 19, "third": null, "third_percent": 0, "fourth": null, "fourth_percent": 0, "nitrogen": 31}, "nominal_atomic_percent": {"B": 7.17, "N": 19.3, "O": 42.96, "Si": 30.57}, "method": "One cell of this glass, which learned potentials quenched from the melt and DFT then relaxed. One cell's values scatter about the glass's. Springs kept the hot anions from pairing. So fast a quench leaves more disorder than a real glass has, and the composition may really crystallise or unmix. VASP then calculated the cells in r²SCAN+rVV10 at one k-point, without spin. A cell counts as relaxed if no force is over 0.15 eV/Å. A learned potential proposes how the ions follow a strain or a field, and directions in which it slides are pinned. That can leave one cell's modulus a fifth too high. The moduli are Voigt's averages, an upper bound. Neighbours are counted within 1.32 times the cation's usual distance to its three nearest anions, and their means are over the cations. The mean bond length averages each kind of bond's median. The formation energy is from the elements' crystals and molecules, whose runs had their own cutoff and k-meshes, with no correction. The electrons' responses are plain r²SCAN's. The spectrum is of independent electrons on a finer mesh, with the empty bands raised by HSE06's shift. Tauc's line is fitted where α is 30,000 to 200,000 per cm, and no gap is given where it ends well below the cells' lowest transitions. The index is at 633 nm, from ε∞ in a finite field, with that spectrum's dispersion.", "check_against_measurements": {"summary": "Against measurements on dense films and bulk glasses of oxides and oxynitrides, this method's mean error, and its root-mean-square error in a change, were: density 1% low and 5% (45 cases); Young's modulus 18% low and 21% (29 cases); index 1% high and 3% (34 cases); dielectric constant κ 3% low and 37% (76 cases); Tauc gap 13% low and 23% (31 cases, and 1 with no value). Over amorphous materials of all sorts, they were 1% high and 2% for 50 bond lengths, and 1% high and 13% for 53 coordination numbers. No formation energy or thermal conductivity was compared.", "properties": {"density": {"bar": "met", "least_change_taken_as_resolved": "12%"}, "Young's modulus": {"bar": "missed, with an error in a change of 21% (23% among films), against a bar of 11% and 64% for predicting no change", "least_change_taken_as_resolved": "26%"}, "refractive index": {"bar": "missed, with an error in a change of 4.1% among films, against a bar of 3.5% and 19% for predicting no change", "least_change_taken_as_resolved": "7%"}, "dielectric constant κ": {"bar": "missed, with an error in a change of 37% (45% among films), against a bar of 15% and 90% for predicting no change", "least_change_taken_as_resolved": "45%"}, "Tauc gap": {"bar": "missed, with an error in a change of 23%, against a bar of 9% and 39% for predicting no change", "least_change_taken_as_resolved": "26%"}, "mean bond length": {"bar": "missed, with an error in a change of 2.7% among films, against a bar of 2% and 22% for predicting no change", "least_change_taken_as_resolved": "4%"}, "mean coordination number": {"bar": "missed, with an error in a change of 13% (15% among films), against a bar of 10% and 69% for predicting no change", "least_change_taken_as_resolved": "17%"}}}, "caution": "Some of these results are doubtful; see the notes after them.", "atoms_in_the_cell": {"B": 7, "N": 19, "O": 42, "Si": 30}, "density_g_per_cm3": 2.415, "youngs_modulus_gpa": 114.558, "mean_coordination": 3.784, "mean_bond_length_angstrom": 1.627, "formation_energy_ev_per_atom": -2.224, "static_dielectric_constant": 4.796, "refractive_index": 1.624, "tauc_gap_ev": 5.986, "bulk_modulus_gpa": 72.287, "shear_modulus_gpa": 46.347, "electronic_dielectric_constant": 2.593, "hse06_gap_between_levels_at_gamma_ev": 4.991, "failures": [], "structure_from_the_learned_potential": {"cubic_cell_side_angstrom": 10.865, "positions_angstrom": {"B": [[10.229, 8.164, 5.526], [2.006, 0.452, 5.342], [8.24, 7.289, 9.556], [3.027, 7.846, 6.117], [6.728, 6.858, 5.272], [1.055, 9.1, 6.94], [6.729, 0.607, 5.047]], "N": [[10.614, 8.357, 6.964], [9.962, 7.794, 2.254], [4.53, 8.346, 9.237], [2.696, 6.161, 9.15], [7.51, 1.694, 4.76], [1.231, 10.368, 6.325], [9.228, 6.331, 9.046], [3.098, 1.261, 5.727], [7.078, 7.366, 8.755], [1.12, 0.514, 4.215], [6.269, 7.893, 4.478], [2.274, 8.329, 7.477], [10.058, 9.314, 4.669], [5.815, 10.589, 5.141], [7.107, 6.013, 6.167], [8.769, 5.409, 0.851], [4.932, 2.108, 7.248], [2.681, 6.449, 6.051], [7.279, 6.917, 2.102]], "O": [[6.408, 4.219, 0.655], [9.763, 0.93, 5.893], [6.69, 10.168, 8.867], [0.378, 5.197, 10.477], [1.464, 7.28, 3.359], [1.167, 4.196, 4.968], [8.003, 9.421, 2.905], [7.525, 3.677, 2.877], [3.777, 10.39, 7.798], [1.921, 6.942, 0.788], [0.559, 7.663, 9.487], [8.493, 7.989, 10.721], [2.481, 9.935, 10.13], [3.5, 3.98, 6.071], [10.231, 10.769, 2.42], [7.602, 1.797, 9.226], [3.815, 4.537, 1.292], [5.218, 2.882, 4.427], [5.029, 6.152, 10.614], [5.041, 5.988, 7.951], [1.615, 0.72, 1.355], [9.643, 3.338, 4.737], [5.809, 8.646, 6.938], [6.785, 0.125, 0.432], [10.243, 6.931, 4.927], [6.049, 1.35, 2.541], [4.162, 0.207, 1.07], [0.326, 2.573, 2.771], [3.778, 8.641, 5.345], [0.548, 5.906, 7.593], [10.655, 5.178, 3.036], [5.155, 1.336, 9.767], [5.722, 5.229, 2.922], [4.427, 3.815, 9.685], [7.073, 4.466, 8.488], [3.913, 7.065, 2.397], [9.32, 3.656, 9.563], [5.653, 9.412, 2.288], [3.177, 5.008, 3.703], [8.566, 2.894, 7.074], [2.464, 9.238, 1.861], [2.882, 1.852, 8.615]], "Si": [[10.487, 7.11, 8.224], [6.571, 2.537, 3.528], [5.684, 0.051, 1.63], [8.721, 7.079, 1.223], [6.615, 0.651, 9.779], [9.611, 5.078, 10.274], [10.776, 10.73, 5.271], [2.448, 7.665, 2.12], [6.069, 8.725, 8.518], [4.339, 6.639, 9.265], [2.593, 4.943, 5.164], [3.201, 9.29, 8.811], [8.881, 2.265, 5.643], [9.608, 9.351, 2.983], [3.531, 1.026, 7.345], [1.375, 6.442, 10.26], [8.112, 3.204, 8.588], [4.298, 2.617, 5.72], [2.04, 6.508, 7.628], [6.684, 5.902, 7.785], [4.416, 2.456, 8.879], [7.135, 5.059, 1.922], [0.039, 3.787, 3.846], [6.753, 8.341, 2.87], [4.202, 5.468, 2.582], [2.692, 10.47, 0.839], [5.391, 9.036, 5.452], [10.78, 6.755, 3.369], [0.639, 0.963, 2.637], [4.945, 4.58, 0.134]]}}, "structure_relaxed_by_dft": {"cubic_cell_side_angstrom": 10.848, "positions_angstrom": {"B": [[10.2, 8.156, 5.522], [2.026, 0.445, 5.308], [8.215, 7.263, 9.542], [3.026, 7.835, 6.102], [6.7, 6.831, 5.246], [1.052, 9.091, 6.948], [6.728, 0.596, 5.045]], "N": [[10.596, 8.337, 6.956], [9.952, 7.798, 2.248], [4.53, 8.336, 9.236], [2.705, 6.15, 9.156], [7.508, 1.69, 4.755], [1.242, 10.338, 6.303], [9.217, 6.32, 9.049], [3.121, 1.248, 5.693], [7.071, 7.347, 8.721], [1.133, 0.506, 4.187], [6.241, 7.883, 4.469], [2.272, 8.312, 7.479], [10.032, 9.307, 4.663], [5.783, 10.587, 5.12], [7.08, 5.973, 6.131], [8.747, 5.409, 0.849], [4.92, 2.111, 7.238], [2.68, 6.444, 6.036], [7.272, 6.902, 2.113]], "O": [[6.411, 4.184, 0.647], [9.774, 0.948, 5.88], [6.697, 10.15, 8.851], [0.391, 5.183, 10.478], [1.463, 7.283, 3.38], [1.158, 4.2, 4.953], [7.976, 9.407, 2.892], [7.531, 3.672, 2.875], [3.775, 10.362, 7.78], [1.913, 6.944, 0.806], [0.57, 7.642, 9.47], [8.454, 7.976, 10.707], [2.476, 9.922, 10.118], [3.483, 3.973, 6.068], [10.192, 10.778, 2.427], [7.587, 1.798, 9.222], [3.807, 4.522, 1.283], [5.219, 2.897, 4.421], [5.047, 6.137, 10.611], [5.027, 5.981, 7.937], [1.597, 0.73, 1.334], [9.614, 3.356, 4.729], [5.799, 8.635, 6.921], [6.778, 0.119, 0.436], [10.206, 6.923, 4.917], [6.035, 1.356, 2.538], [4.148, 0.226, 1.075], [0.316, 2.583, 2.769], [3.753, 8.657, 5.337], [0.56, 5.877, 7.588], [10.632, 5.185, 3.015], [5.141, 1.319, 9.752], [5.72, 5.209, 2.904], [4.423, 3.801, 9.668], [7.058, 4.46, 8.473], [3.914, 7.053, 2.404], [9.314, 3.647, 9.552], [5.628, 9.397, 2.279], [3.178, 4.983, 3.695], [8.555, 2.886, 7.07], [2.464, 9.239, 1.878], [2.871, 1.831, 8.593]], "Si": [[10.472, 7.083, 8.21], [6.57, 2.536, 3.527], [5.67, 0.057, 1.631], [8.705, 7.081, 1.226], [6.604, 0.645, 9.766], [9.61, 5.065, 10.267], [10.77, 10.716, 5.253], [2.449, 7.664, 2.136], [6.062, 8.709, 8.5], [4.347, 6.629, 9.266], [2.587, 4.939, 5.155], [3.196, 9.268, 8.801], [8.87, 2.27, 5.635], [9.581, 9.349, 2.979], [3.527, 1.011, 7.317], [1.387, 6.43, 10.258], [8.099, 3.202, 8.581], [4.296, 2.619, 5.712], [2.051, 6.491, 7.627], [6.668, 5.89, 7.748], [4.401, 2.441, 8.861], [7.143, 5.045, 1.908], [0.026, 3.801, 3.836], [6.724, 8.322, 2.866], [4.198, 5.451, 2.575], [2.681, 10.463, 0.836], [5.372, 9.03, 5.441], [10.758, 6.758, 3.365], [0.63, 0.976, 2.622], [4.949, 4.559, 0.133]]}}, "notes_on_the_results": {"known_limit": "Over the 6 cells of amorphous Si₈₁B₁₉ oxynitride with 31% N, 9 of the 42 B atoms have only two neighbours. The learned potential's fast quench often leaves such atoms, so boron's coordination here, and the properties that depend on it, needn't be a real glass's."}, "run_times": ["melt and quench on the learned potential PET-MAD-S 1.6 (with VASP's single points, to correct its pressure), 6 runs (98 to 101 atoms): 2,831 to 6,245 s each on 4 vCPUs (AMD EPYC, Intel Xeon).", "r²SCAN+rVV10 relaxation in VASP, 6 runs (98 to 101 atoms): 183 to 441 s each on 16 vCPUs (AMD EPYC, Intel Xeon).", "r²SCAN response to a field in VASP, 4 runs (98 atoms): 1,190 to 1,614 s each on 16 vCPUs (AMD EPYC).", "r²SCAN+rVV10 force constants in VASP, 4 runs (98 atoms): 482 to 572 s each on 16 vCPUs (AMD EPYC, Intel Xeon).", "r²SCAN+rVV10 elastic constants in VASP, 6 runs (98 to 101 atoms): 541 to 1,002 s each on 16 vCPUs (AMD EPYC, Intel Xeon).", "HSE06 levels in VASP, 4 runs (98 atoms): 89 to 134 s each on 16 vCPUs (AMD EPYC, Intel Xeon).", "r²SCAN optical spectrum in VASP, 4 runs (98 atoms): 289 to 363 s each on 16 vCPUs (Intel Xeon).", "r²SCAN response to a field in VASP (again, by damped steps, as the Born charges had missed their sum rule) (98 atoms): 1,971 s on 16 vCPUs (Intel Xeon)."]}